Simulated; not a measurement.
{"formula": "Na3Sr(CO3)(PO4)", "space_group": "P2_1", "property": "Bader charges", "method": {"name": "r²SCAN, with Bader's analysis of the density", "program": "our DFT code", "known_error": "In our tests on over 100 crystals, our DFT code's and VASP's mean charges of an element differed by 0.01 e in the median, and by about 0.3 e at most, in perchlorates, where our DFT code's match a calculation with all the electrons."}, "notes": ["Sites are numbered by element in the order of the structure's list, and are given only where an element's atoms differ by 0.05 e or more.", "A Bader charge is not an oxidation state: in a salt it's usually smaller, and in an alloy it also counts how the atoms share the space.", "Our own script averages the atoms' charges, and gives any maximum of the density on a bond between two like atoms of a non-metal or metalloid to those atoms.", "The remaining notes are on the crystal's structure and ground state.", "The gap in r²SCAN is typically 20 to 30% too narrow, by our tests."], "caution": "The crystal's structure or ground state is in some doubt; see the notes after the results.", "values": {"mean_charges_e": {"Na": 0.9, "Sr": 1.65, "C": 2.32, "P": 3.85, "O": -1.5}, "charges_of_unlike_sites_e": {"O1": -1.36, "O2": -1.36, "O3": -1.36, "O4": -1.61, "O5": -1.61, "O6": -1.62, "O7": -1.61}, "mean_basin_volumes_Å3": {"Na": 8.7, "Sr": 16.3, "C": 3.5, "P": 2.8, "O": 16.6}}, "structure": {"cell": {"a": 5.28, "b": 6.864, "c": 9.096, "beta": 91.31}, "sites": [["Na", "2a", 0.0142, 0, 0.337], ["Na", "2a", 0.0223, 0.3264, 0.0261], ["Na", "2a", 0.4892, 0.2724, 0.4688], ["Sr", "2a", 0.4704, 0.5969, 0.1803], ["C", "2a", 0.0227, 0.071, 0.6527], ["P", "2a", 0.4909, 0.5555, 0.8256], ["O", "2a", 0.0259, 0.1135, 0.7923], ["O", "2a", 0.187, 0.5735, 0.421], ["O", "2a", 0.2313, 0.0297, 0.5892], ["O", "2a", 0.357, 0.9438, 0.0544], ["O", "2a", 0.2223, 0.5892, 0.8832], ["O", "2a", 0.4734, 0.4264, 0.6871], ["O", "2a", 0.3677, 0.2452, 0.2134]], "relaxed_in": "r²SCAN", "starting_structure": "a calculated one from the Materials Project"}, "ground_state": {"method": "r²SCAN", "program": "our DFT code", "energy_above_hull_meV_per_atom": 10, "magnetic_order": "none"}, "notes_on_the_results": {"notes": ["The remaining notes are on the crystal's structure and ground state.", "The crystal's relaxation moved far from the starting structure.", "Learned potentials relaxed some other structures of this formula and put them higher, and DFT didn't calculate them, so one may still be lower."]}, "run_times": {"this_property": ["Our DFT code, r²SCAN single point with Bader charges (26 atoms, 120 k-points): 19 s on 16 vCPUs (AMD EPYC)."]}}